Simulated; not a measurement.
{"formula": "TlCdO(PO4)", "space_group": "C2/c", "property": "electric field gradients and quadrupole couplings", "method": {"name": "r²SCAN", "program": "dft", "known_error": "In our tests on 74 crystals, 83 quadrupole couplings of various elements lay typically 10% from the measured ones, and within 25% four times in five, though small ones can be far off."}, "notes": ["The gradients are for atoms at rest. Vzz is the tensor's principal value of largest size. A coupling is the size of eQVzz/h, for the isotope's tabulated quadrupole moment Q (Stone, IAEA, INDC(NDS)-0833, 2021). A site's number counts its element's sites in the structure's order.", "Spin–orbit coupling is left out, which can move the gradients at and beside Tl. In our tests it moved some heavy elements' by next to nothing, and Bi's in Bi₂Se₃ by over half.", "We haven't compared a gradient at Tl with measurement, so the known error doesn't cover it.", "The remaining notes are on the crystal's structure and ground state.", "The gap of an oxide of Zn, Cd, In or tetravalent Sn in r²SCAN is often half the real one."], "values": {"sites": {"Tl": {"Vzz_1e21_V_per_m2": -49.4, "asymmetry": 0.13}, "Cd": {"Vzz_1e21_V_per_m2": -19.5, "asymmetry": 0.62}, "P": {"Vzz_1e21_V_per_m2": 1.04, "asymmetry": 0.17}, "O1": {"Vzz_1e21_V_per_m2": -14.9, "asymmetry": 0.44, "Vzz_axis": "at 90° to its shortest bond (to Tl)", "isotope": "17O", "quadrupole_coupling_size_MHz": 9.23, "highest_NQR_line_MHz": 2.67}, "O2": {"Vzz_1e21_V_per_m2": 8.81, "asymmetry": 0.28, "Vzz_axis": "towards a neighbouring P", "isotope": "17O", "quadrupole_coupling_size_MHz": 5.46, "highest_NQR_line_MHz": 1.61}, "O3": {"Vzz_1e21_V_per_m2": 8.45, "asymmetry": 0.36, "Vzz_axis": "towards a neighbouring P", "isotope": "17O", "quadrupole_coupling_size_MHz": 5.23, "highest_NQR_line_MHz": 1.53}}}, "structure": {"cell": {"a": 7.022, "b": 8.961, "c": 7.18, "beta": 111.07}, "sites": [["Tl", "4a", 0, 0, 0], ["Cd", "4e", 0, 0.343, 0.25], ["P", "4e", 0, 0.6689, 0.25], ["O", "4e", 0, 0.108, 0.25], ["O", "8f", 0.1171, 0.233, 0.6501], ["O", "8f", 0.1461, 0.4381, 0.9086]], "relaxed_in": "r²SCAN", "starting_structure": "a calculated one from the Alexandria database"}, "ground_state": {"method": "r²SCAN", "program": "dft", "energy_above_hull_meV_per_atom": 43, "magnetic_order": "none"}, "notes_on_the_results": {"notes": ["By Löwdin's projections, O1's p orbital along the axis of Vzz holds 1.90 electrons, and the two across it 1.57 each on average; O2's p orbital along the axis of Vzz holds 1.55 electrons, and the two across it 1.78 each on average; O3's p orbital along the axis of Vzz holds 1.55 electrons, and the two across it 1.79 each on average. These counts move charge from anions to cations, so they compare only between sites with like neighbours, and to about 0.03 electron. In our tests such counts followed large changes of a gradient, but not always those of about 10%."]}, "run_times": {"this_property": ["r²SCAN single point with electric field gradients (16 atoms, 216 k-points): 14 s on 16 vCPUs (Intel Xeon).", "r²SCAN single point (16 atoms, 216 k-points): 20 s on 16 vCPUs (Intel Xeon).", "Together these used 9.1 vCPU-minutes."]}}